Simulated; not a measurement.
{"material": "MoSSe on PtSSe", "family": "stacked monolayers of transition-metal dichalcogenides", "design": {"first": "PtSSe", "second": "MoSSe"}, "what": "The band offsets of one monolayer on another. The barrier for an electron is the second sheet's conduction edge less the first's, and for a hole the first's valence edge less the second's. Where a sheet's two faces are of different elements, the one named last faces the other sheet. A polar sheet's free structure may be given either way up. No sheet's stability was tested. Structures are Cartesian, in Å.", "method": "Each free sheet is relaxed in r²SCAN+rVV10 within its structure type, after a rough relaxation in PBEsol. Its band edges against the vacuum are HSE06's, with r²SCAN's shift by spin–orbit coupling. A slightly strained common cell, relaxed in r²SCAN+rVV10, adds the dipole that joining makes. It stands for a twisted or incommensurate stack, on which the spacing and binding depend. The sheets' mixing of states and screening of each other are left out, as are excitons, and an alloy is one ordered cell. All is in VASP, without spin polarisation.", "check_against_measurements": {"summary": "Five measured barriers for electrons, all between dichalcogenides of Mo, W or Pt, were missed by 0.07 eV on average, and the difference between two that share a sheet by 0.13 eV, against 0.29 for predicting no change. Three are differences of excitons' energies that neglect their binding, so are probably too small (Baranowski 2017, Catanzaro 2023, Zhao 2024), one is converted from a valence offset (Li 2021, with Goryca 2019's gaps), and the only one from tunnelling spectra was missed by 0.26 eV (Zhang 2025). No polar sheet, no sheet of Zr, Hf or Pd, and no gap or binding energy was checked.", "properties": {"barrier for electrons": {"bar": "missed, with only five measured junctions and four independent changes, where it asks for six of each (their error in a change was 0.13 eV, against 0.29 for predicting none)", "least_change_taken_as_resolved": "0.3 eV"}}, "failed": {"barrier for holes": "an error in a change of 1.12 eV, against a bar of 0.35 and 1.07 for predicting no change, mostly through three doubtful measurements among nine"}}, "caution": "Some of these results are doubtful; see the notes after them.", "first": {"name": "PtSSe", "formula": "PtSeS", "structure_type": "octahedra, like CdI₂", "edges_against_the_facing_vacuum_eV": {"r2SCAN": {"valence": -5.9, "conduction": -4.115}, "HSE06": {"valence": -6.179, "conduction": -3.911}, "HSE06_with_spin_orbit_shift": {"valence": -6.042, "conduction": -3.931}}, "edges_in_this_cell's_zone": ["Γ", "0.45 Å⁻¹ from Γ"], "gap_eV": 2.111, "least_direct_gap_eV": 2.29, "vacuum_rise_from_far_to_facing_side_eV": -0.744, "before_relaxing": {"symbols": ["S", "Pt", "Se"], "cell": [[3.4463, 0.0, 0.0], [-1.72315, 2.984583, 0.0], [0.0, 0.0, 16.970596]], "positions": [[-0.0, 1.989722, 7.0], [0.0, 0.0, 8.359818], [1.72315, 0.994861, 9.970596]]}, "relaxed": {"symbols": ["S", "Pt", "Se"], "cell": [[3.606292, 0.0, 0.0], [-1.803146, 3.12314, 0.0], [0.0, 0.0, 16.576884]], "positions": [[-0.0, 2.082093, 7.0], [-0.0, 0.0, 8.224162], [1.803146, 1.041047, 9.576884]]}}, "second": {"name": "MoSSe", "formula": "MoSeS", "structure_type": "trigonal prisms, like MoS₂", "edges_against_the_facing_vacuum_eV": {"r2SCAN": {"valence": -5.475, "conduction": -3.816}, "HSE06": {"valence": -5.696, "conduction": -3.662}, "HSE06_with_spin_orbit_shift": {"valence": -5.606, "conduction": -3.668}}, "edges_in_this_cell's_zone": ["K", "K"], "gap_eV": 1.938, "least_direct_gap_eV": 1.938, "vacuum_rise_from_far_to_facing_side_eV": -0.748, "before_relaxing": {"symbols": ["S", "Mo", "Se"], "cell": [[3.1571, 0.0, 0.0], [-1.57855, 2.734129, 0.0], [0.0, 0.0, 17.374148]], "positions": [[-0.0, 1.822753, 7.0], [0.0, 0.0, 8.576602], [-0.0, 1.822753, 10.374148]]}, "relaxed": {"symbols": ["S", "Mo", "Se"], "cell": [[3.239897, 0.0, 0.0], [-1.619949, 2.805833, 0.0], [0.0, 0.0, 17.215508]], "positions": [[-0.0, 1.870555, 7.0], [-0.0, 0.0, 8.522285], [-0.0, 1.870555, 10.215508]]}}, "alignment": "type II, with electrons in PtSSe and holes in MoSSe, 1.72 eV apart", "barriers_from_first_into_second_eV": {"electron": 0.215, "hole": -0.388}, "stack": {"principal_strains": [[0.0094, 0.0094], [-0.0091, -0.0091]], "spacing_A": 3.554, "rigid_binding_meV_per_A2": 16.07, "rise_of_second_sheet_by_the_dipole_eV": -0.048, "before_relaxing": {"symbols": ["S", "Pt", "Se", "S", "Pt", "Se", "S", "Pt", "Se", "S", "Pt", "Se", "S", "Pt", "Se", "S", "Pt", "Se", "S", "Pt", "Se", "S", "Mo", "Se", "S", "Mo", "Se", "S", "Mo", "Se", "S", "Mo", "Se", "S", "Mo", "Se", "S", "Mo", "Se", "S", "Mo", "Se", "S", "Mo", "Se", "S", "Mo", "Se"], "cell": [[9.630934, 0.0, 0.0], [-4.815467, 8.340633, 0.0], [0.0, 0.0, 23.068392]], "positions": [[4.127543, 0.794346, 7.0], [6.191315, 1.191519, 8.224162], [4.815467, 2.780211, 9.576884], [3.43962, 4.368903, 7.0], [5.503391, 4.766076, 8.224162], [4.127543, 6.354768, 9.576884], [0.687924, 1.985865, 7.0], [2.751695, 2.383038, 8.224162], [1.375847, 3.97173, 9.576884], [2.751696, 7.94346, 7.0], [0.0, 0.0, 8.224162], [8.255086, 1.588692, 9.576884], [1e-06, 5.560422, 7.0], [2.063772, 5.957595, 8.224162], [0.687924, 7.546287, 9.576884], [6.879239, 3.177384, 7.0], [-0.687924, 3.574557, 8.224162], [-2.063772, 5.163249, 9.576884], [-3.439619, 6.751941, 7.0], [-1.375847, 7.149114, 8.224162], [2.063771, 0.397173, 9.576884], [-1.295156, 4.803685, 16.068392], [-2.900311, 5.730422, 14.546107], [-1.295156, 4.803685, 12.852884], [1.915155, 4.803685, 16.068392], [0.31, 5.730422, 14.546107], [1.915155, 4.803685, 12.852884], [5.125467, 4.803685, 16.068392], [3.520311, 5.730422, 14.546107], [5.125467, 4.803685, 12.852884], [0.31, 2.023474, 16.068392], [-1.295156, 2.950211, 14.546107], [0.31, 2.023474, 12.852884], [3.520311, 2.023474, 16.068392], [1.915156, 2.950211, 14.546107], [3.520311, 2.023474, 12.852884], [6.730622, 2.023474, 16.068392], [5.125467, 2.950211, 14.546107], [6.730622, 2.023474, 12.852884], [-2.900311, 7.583896, 16.068392], [0.31, 0.17, 14.546107], [-2.900311, 7.583896, 12.852884], [0.31, 7.583896, 16.068392], [3.520311, 0.17, 14.546107], [0.31, 7.583896, 12.852884], [3.520311, 7.583896, 16.068392], [6.730622, 0.17, 14.546107], [3.520311, 7.583896, 12.852884]]}, "relaxed": {"symbols": ["S", "Pt", "Se", "S", "Pt", "Se", "S", "Pt", "Se", "S", "Pt", "Se", "S", "Pt", "Se", "S", "Pt", "Se", "S", "Pt", "Se", "S", "Mo", "Se", "S", "Mo", "Se", "S", "Mo", "Se", "S", "Mo", "Se", "S", "Mo", "Se", "S", "Mo", "Se", "S", "Mo", "Se", "S", "Mo", "Se", "S", "Mo", "Se"], "cell": [[9.630934, 0.0, 0.0], [-4.815467, 8.340633, 0.0], [0.0, 0.0, 23.340304]], "positions": [[4.127677, 0.794145, 7.000528], [6.191798, 1.19189, 8.211451], [4.817081, 2.781874, 9.549128], [3.439331, 4.368829, 7.0], [5.503335, 4.766209, 8.210646], [4.128435, 6.351815, 9.547835], [0.688128, 1.986016, 7.001051], [2.751495, 2.38273, 8.211628], [1.374174, 3.969693, 9.545422], [2.751577, 7.943506, 7.000862], [-0.000276, 0.000161, 8.21161], [8.254878, 1.588231, 9.548185], [-6.3e-05, 5.560304, 7.001999], [2.064269, 5.957162, 8.210934], [0.690443, 7.54541, 9.541171], [6.879417, 3.177447, 7.000271], [-0.688115, 3.574115, 8.211885], [-2.067464, 5.164536, 9.544485], [-3.439542, 6.751683, 7.000602], [-1.376271, 7.149314, 8.211094], [2.064851, 0.40035, 9.546788], [-1.295343, 4.803664, 16.339929], [-2.899825, 5.729329, 14.806204], [-1.291853, 4.801971, 13.103804], [1.915321, 4.804126, 16.339338], [0.31041, 5.730287, 14.808829], [1.917669, 4.807255, 13.102179], [5.125719, 4.803227, 16.337989], [3.521366, 5.731269, 14.805856], [5.126491, 4.802654, 13.096214], [0.30985, 2.02335, 16.339308], [-1.294824, 2.949258, 14.80582], [0.311392, 2.023838, 13.098173], [3.520007, 2.02417, 16.33944], [1.915077, 2.950687, 14.80544], [3.518789, 2.022995, 13.098145], [6.730457, 2.024645, 16.33851], [5.124839, 2.950113, 14.804709], [6.728402, 2.023905, 13.097881], [-2.900403, 7.584147, 16.339574], [0.309959, 0.170092, 14.805288], [-2.900291, 7.579988, 13.100904], [0.309811, 7.583907, 16.340304], [3.518991, 0.170092, 14.807528], [0.307391, 7.584039, 13.1084], [3.520363, 7.583778, 16.340023], [6.730315, 0.170654, 14.807065], [3.518632, 7.5857, 13.099912]]}}, "notes_on_the_results": {"warnings": ["One barrier is too near zero for this method to settle the type of alignment."]}, "run_times": ["r²SCAN+rVV10 relaxation of a free sheet in VASP, on 9×9 k-points (3 atoms): 334 s on 16 vCPUs (Intel Xeon).", "r²SCAN and HSE06 bands of a free sheet in VASP, on 18×18 k-points, 2 runs (3 atoms): 274 to 279 s each on 16 vCPUs (AMD EPYC, Intel Xeon).", "r²SCAN bands of a free sheet with spin–orbit coupling in VASP, on 36×36 k-points, 2 runs (3 atoms): 374 to 435 s each on 16 vCPUs (Intel Xeon).", "r²SCAN+rVV10 relaxation of a free sheet in VASP, on 10×10 k-points (3 atoms): 259 s on 16 vCPUs (AMD EPYC).", "r²SCAN+rVV10 search for the stack's spacing in VASP, on 3×3 k-points (48 atoms): 1,493 s on 16 vCPUs (AMD EPYC).", "r²SCAN+rVV10 relaxation of the stack in VASP, on 3×3 k-points (48 atoms): 2,392 s on 16 vCPUs (AMD EPYC).", "r²SCAN+rVV10 energy and dipole of the stack in VASP, on 3×3 k-points (48 atoms): 747 s on 16 vCPUs (AMD EPYC).", "r²SCAN+rVV10 energy and dipole of the stack's lower sheet in VASP, on 3×3 k-points (21 atoms): 264 s on 16 vCPUs (AMD EPYC).", "r²SCAN+rVV10 energy and dipole of the stack's upper sheet in VASP, on 3×3 k-points (27 atoms): 671 s on 16 vCPUs (Intel Xeon)."]}